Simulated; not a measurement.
{"formula": "Mg2P2Se6", "space_group": "R-3", "property": "doping limits", "method": {"name": "r²SCAN+rVV10 supercells of the charged native defects, at one k-point, corrected for their size, and set against HSE06's band edges", "program": "VASP 6.6.1, with our DFT code for the band edges and the permittivity, and pydefect 0.10.1 for the correction", "known_error": "Where two crystals' limits differed by 0.75 eV or more, the one with the lower value had reached the higher measured carrier density in 26 of 26 p-type pairs, mostly against three oxides, and 36 of 47 n-type ones, and in wide gaps the limits can be too hopeful by 0.7 eV or more."}, "notes": ["The limits are from vacancies of Mg, P and Se; the vacancy of a whole P₂Se₆ group; interstitial Mg, P and Se; the antisites Mg on P, Mg on Se, P on Mg, P on Se, Se on Mg and Se on P. Net charges are in brackets, with any spin. The elements' usual charges are no guide here, so each is taken with its electrons paired at growing charges of both signs, up to one that is too great for it, and beyond 4 only as far as its ions' full charges lead. One that involves only Mg keeps its usual charge, though. Unpaired electrons are tried where one of those states has a level for them. A listed state needn't be the defect's stable one anywhere in the gap, and at a high charge may include carriers that the host traps beside it. A defect that rebuilds its bonds in a way that wasn't calculated may cost less, which would make a limit too hopeful. No group was calculated as an interstitial. The supercell has 50 atoms, and its images lie 10.0 Å apart. There, at one mean-value k-point, away from Γ, VASP relaxed 176 defect structures with PBEsol, and then, with r²SCAN+rVV10, each defect's best at each charge that it held. A relaxation stops, often at its first step in the second functional, once it is predicted to gain under 4 meV more in the first or 8 meV in the second, and that gain is counted. One that runs out of steps may have up to 50 meV left. The size correction (after Kumagai and Oba) uses a static permittivity of 5.0 to 10.5 by axis.", "A limit is the Fermi level at which the first of these native defects costs nothing, and says nothing of whether a dopant dissolves or is shallow.", "The remaining notes are on the crystal's structure and ground state.", "The gap in r²SCAN+rVV10 is typically 20 to 30% too narrow, by our tests."], "structure": {"cell": {"a": 6.394, "c": 20.234}, "sites": [["Mg", "6c", 0, 0, 0.1678], ["P", "6c", 0, 0, 0.4451], ["Se", "18f", 0.0016, 0.3384, 0.2514]], "relaxed_in": "r²SCAN+rVV10", "starting_structure": "a measured one from the Crystallography Open Database"}, "values": {"host_band_gap_eV": 3.01, "p_type_limit_above_valence_band_eV": 0.17, "n_type_limit_below_conduction_band_eV": 0.89, "growth_for_these_limits": "the best for each doping"}, "ground_state": {"method": "r²SCAN+rVV10", "program": "our DFT code", "energy_above_hull_meV_per_atom": 0, "magnetic_order": "none"}, "notes_on_the_results": {"notes": ["Aligned by the mean electrostatic potential, HSE06's valence-band top lies 0.33 eV below r²SCAN+rVV10's, and its conduction-band bottom 0.24 eV above r²SCAN+rVV10's, whose gap is 2.44 eV with the supercell's settings. The chemical potentials are bounded by the crystal's competing phases, calculated in our DFT code with r²SCAN+rVV10 at 0 K. Any lower form of its own formula is ignored.", "p-type limit: 0.17 eV, counted from the valence-band top into the gap. With the Fermi level there, interstitial Mg (2+), P on Mg (+) and Se on Mg (2+) cost nothing. The mean of this limit and that from DD-RSH-CAM's edge is too near zero to tell whether p-type doping is hindered. This is in the growth that favours p-type doping most, with chemical potentials, counted from the elements at 0 K, of −3.35 eV for Mg, −0.28 eV for P and −0.01 eV for Se.", "In that growth, with the Fermi level at the valence-band top, the formation energies, in the order in which the donors would pin it, are −0.35 eV for interstitial Mg (2+), −0.17 eV for P on Mg (+), −0.35 eV for Se on Mg (2+), −0.12 eV for P on Mg (2+, spin 1/2), 0.37 eV for P on Mg (3+), 1.10 eV for interstitial Se (4+), 0.97 eV for interstitial P (3+), 1.01 eV for interstitial Se (3+, spin 1/2), 0.43 eV for Se on Mg (+, spin 1/2), 1.04 eV for interstitial Se (2+), 1.17 eV for the Se vacancy (2+), 1.30 eV for interstitial P (2+, spin 1/2), 2.00 eV for Mg on P (3+), 2.12 eV for the P vacancy (3+), 2.25 eV for P on Se (3+), 0.86 eV for the P vacancy (+), 3.71 eV for interstitial P (4+, spin 1/2), 1.85 eV for Mg on Se (2+), 1.91 eV for P on Se (2+, spin 1/2), 5.10 eV for interstitial P (5+), 2.19 eV for the P vacancy (2+, spin 1/2), 2.30 eV for Mg on P (2+, spin 1/2), 1.15 eV for Se on P (+), 4.88 eV for the P₂Se₆ vacancy (4+), 1.43 eV for the Se vacancy (+, spin 1/2), 1.60 eV for interstitial Mg (+, spin 1/2), 1.70 eV for interstitial Se (+, spin 1/2), 1.77 eV for interstitial P (+), 5.52 eV for the P₂Se₆ vacancy (3+, spin 1/2), 2.06 eV for P on Se (+, spin 1), 2.91 eV for Mg on P (+), 6.02 eV for the P₂Se₆ vacancy (2+), 3.55 eV for Mg on Se (+, spin 1/2) and 6.46 eV for the P₂Se₆ vacancy (+, spin 1/2). Where a defect costs more at a greater charge, by these energies it never takes that charge with the Fermi level in the gap. Interstitial Mg (2+) has 6 Se at 2.74 Å.", "n-type limit: 0.89 eV, counted from the conduction-band bottom into the gap. With the Fermi level there, the Mg vacancy (2−) costs nothing. This is in the growth that favours n-type doping most, with chemical potentials, counted from the elements at 0 K, of −2.60 eV for Mg, 0.00 eV for P and −0.35 eV for Se, in equilibrium with elemental P and solid MgSe from the Materials Project.", "In that growth, with the Fermi level at the conduction-band bottom, the formation energies, in the order in which the acceptors would pin it, are −1.79 eV for the Mg vacancy (2−), −0.31 eV for P on Se (−), −0.35 eV for P on Se (2−, spin 1/2), −0.43 eV for P on Se (3−), −0.32 eV for Mg on P (3−), 0.02 eV for the Se vacancy (2−), 0.04 eV for the Se vacancy (3−, spin 1/2), 0.15 eV for the Se vacancy (4−), 0.33 eV for the P vacancy (3−), 0.24 eV for Se on Mg (2−), 0.48 eV for Se on Mg (3−, spin 1/2), 0.16 eV for the Mg vacancy (−, spin 1/2), 0.96 eV for the P vacancy (4−, spin 1/2), 0.81 eV for P on Mg (3−), 1.15 eV for Se on Mg (4−), 0.65 eV for Mg on P (2−, spin 1/2), 1.50 eV for Se on P (4−, spin 1/2), 1.91 eV for Se on Mg (5−, spin 1/2), 2.04 eV for the P vacancy (5−), 2.38 eV for Se on P (5−), 1.44 eV for Se on P (3−), 1.03 eV for P on Mg (2−, spin 1/2), 1.08 eV for Se on P (2−, spin 1/2), 1.09 eV for interstitial P (2−, spin 1/2), 1.78 eV for interstitial P (3−), 1.37 eV for the P vacancy (2−, spin 1/2), 2.90 eV for the P₂Se₆ vacancy (4−), 2.22 eV for Mg on Se (3−, spin 1/2), 3.00 eV for Mg on Se (4−), 2.50 eV for interstitial Se (3−, spin 1/2), 1.78 eV for Mg on Se (2−), 1.08 eV for interstitial P (−), 2.21 eV for interstitial Se (2−), 3.54 eV for the P₂Se₆ vacancy (3−, spin 1/2), 1.30 eV for P on Mg (−), 1.33 eV for Se on P (−), 1.37 eV for Mg on P (−), 1.81 eV for Se on Mg (−, spin 1/2), 1.92 eV for the P vacancy (−), 4.05 eV for the P₂Se₆ vacancy (2−), 2.43 eV for interstitial Se (−, spin 1/2), 2.63 eV for Mg on Se (−, spin 1/2) and 5.19 eV for the P₂Se₆ vacancy (−, spin 1/2). Where a defect costs more at a greater charge, by these energies it never takes that charge with the Fermi level in the gap. For a lower form of Mg on Se (4−) and Se on P (7−) there is only a rough estimate from PBEsol, by which each would pin the Fermi level later. Around the Mg vacancy (2−), its 6 nearest Se (at first 2.74 Å away) move by under 0.05 Å on average.", "HSE06 often falls short in a gap this wide. DD-RSH-CAM, a hybrid whose exact exchange follows the crystal's screening in r²SCAN, puts the band edges 3.4 eV apart, by our DFT code and without spin–orbit coupling. With its edges in place of HSE06's, the same defects would give a p-type limit of 0.37 eV and an n-type limit of 1.13 eV. In our tests on four oxides and nitrides, published n-type limits lay within about 0.2 eV of DD-RSH-CAM's, and three p-type ones between the two hybrids'.", "The Se vacancy (4+), the Se vacancy (3+), Mg on Se (4+), Mg on Se (3+), P on Se (5+), P on Se (4+), Se on Mg (4+), Se on Mg (3+), Se on P (3+) and Se on P (2+) are left out, since each doesn't hold that charge here, and takes electrons from the valence band or from distant atoms. The Se vacancy (−) and interstitial Se (4−) are left out, since each doesn't hold that charge here, and gives electrons to the conduction band or to distant atoms. Whether a defect holds a charge was tested only in PBEsol or r²SCAN, so a state that is left out might be held with the Fermi level between r²SCAN's band edge and HSE06's. The p-type limit lies beyond r²SCAN's own band edge, so such a state could pin the Fermi level sooner. A hole or an electron in a wide orbital that is made of a band's own states is taken to move with that band's edge from r²SCAN to HSE06. The formation energies above include that change, which is 0.33 eV for the Se vacancy (+, spin 1/2), 0.66 eV for interstitial P (5+) and 0.33 eV for interstitial P (4+, spin 1/2)."]}, "run_times": {"this_property": ["Our DFT code, r²SCAN single point, 2 runs (10 atoms): 6 s (50 k-points) and 24 s (196 k-points) on 4 vCPUs (Intel Xeon).", "Our DFT code, r²SCAN single point with band energies, 4 runs (10 atoms): from 7 s (50 k-points, bands at 45 k-points) to 22 s (50 k-points, bands at 65 k-points) on 4 vCPUs, summing to 48 s.", "Our DFT code, HSE06 single point with band energies (10 atoms, 50 k-points, bands at 4 k-points): 74 s on 16 vCPUs (AMD EPYC).", "Our DFT code, r²SCAN DFPT Γ-point phonons, permittivity and Born charges with their ground state (10 atoms, 81 k-points, further k-points of its own for the field's response): 52 s on 16 vCPUs (AMD EPYC).", "pydefect, finite-size charge corrections, 254 runs: 2 to 4 s each on 4 vCPUs, summing to 9.6 min.", "Our DFT code, r²SCAN DFPT permittivity and Born charges with their ground state (10 atoms, 81 k-points, further k-points of its own for the field's response): 40 s on 16 vCPUs (AMD EPYC).", "Our DFT code, RPA@r²SCAN dielectric matrix at one q-point with its ground state (10 atoms, 4 k-points, 996 empty bands, 150 eV screening cutoff): 14 s on 16 vCPUs (AMD EPYC).", "Our DFT code, DD-RSH-CAM single point (10 atoms, 50 k-points): 41 s on 16 vCPUs (AMD EPYC).", "Our DFT code, DD-RSH-CAM's screened stand-in single point with band energies (10 atoms, 50 k-points, bands at 4 k-points): 59 s on 16 vCPUs (AMD EPYC).", "Its runs, timed or not, include those on the perfect crystal, and any on an element, but not those behind its hull of competing phases."]}}